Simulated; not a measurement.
{"formula": "HfV4Mn5", "space_group": "P4/mmm", "property": "plasma frequency and Fermi velocity", "method": {"name": "r²SCAN", "program": "The DFT code and BoltzTraP2 26.3.1", "known_error": "In our tests on 28 metals, its plasma frequencies missed the measured ones by 13% in the median and were mostly too high, most of all in the magnets Fe and FeSn, at 1.7 and 2.6 times the measured."}, "notes": ["BoltzTraP2 interpolated the bands from 952 irreducible k-points. The sums over the Fermi surface are at 300 K, without spin–orbit coupling. The plasma frequency is Drude's, unscreened. All electrons are taken to have one mean free path λ, which isn't calculated. Correlations that make electrons heavier are left out.", "These are the figures of the magnetic order that is given, and can change much with that order.", "The remaining notes are on the crystal's structure and ground state.", "r²SCAN can give a metal moments that are too large, or that the real one lacks, and can choose the wrong order.", "r²SCAN's large moments on V or Mn made several metals' volumes over 5% too large in our tests."], "values": {"plasma_frequency_eV": 3.91, "rms_fermi_velocity_1e5_m_per_s": 3.46, "resistivity_times_mean_free_path_1e-16_ohm_m2": 13.6, "lowest_plasma_frequency_eV": 2.16, "highest_plasma_frequency_eV": 4.54, "resistivity_times_mean_free_path_along_best_axis_1e-16_ohm_m2": 10.3, "resistivity_times_mean_free_path_along_worst_axis_1e-16_ohm_m2": 38.2, "spin_polarisation_of_current_percent": 51}, "structure": {"cell": {"a": 3.015, "c": 15.697}, "sites": [["Hf", "1a", 0, 0, 0], ["V", "2g", 0, 0, 0.2135], ["V", "2g", 0, 0, 0.4049], ["Mn", "1d", 0.5, 0.5, 0.5], ["Mn", "2h", 0.5, 0.5, 0.1248], ["Mn", "2h", 0.5, 0.5, 0.3111]], "relaxed_in": "r²SCAN", "starting_structure": "a calculated one from the Alexandria database"}, "ground_state": {"method": "r²SCAN", "program": "dft", "energy_above_hull_meV_per_atom": 28, "magnetic_order": "ferrimagnetic"}, "notes_on_the_results": {"notes": ["The plasma frequency is 4.54 eV in the ab plane and 2.16 along c, with a root mean square of 3.91.", "The resistivity times λ is 10.3 × 10⁻¹⁶ Ω m² in the ab plane and 38.2 along c, with a harmonic mean of 13.6.", "The mean plasma frequency is 3.40 eV for the majority spin and 1.94 eV for the minority spin, which add in squares. In these sums the two spins have 0.31 and 0.39 states per eV and atom, with root-mean-square velocities of 4.50 and 2.30 × 10⁵ m/s. With one relaxation time, the current's spin polarisation is 51%, in favour of the majority spin."]}, "run_times": {"this_property": ["r²SCAN single point with band energies, 8 runs (10 atoms, 676 k-points, spin-polarised): from 14 s (bands at 156 k-points) to 68 s (bands at 320 k-points) on 16 vCPUs, summing to 4.2 min.", "BoltzTraP2, band interpolation and Boltzmann transport, 4 runs (10 atoms, 24 bands): from 10 s (63 irreducible k-points) to 13 s (952 irreducible k-points) on 4 vCPUs (AMD EPYC), summing to 46 s.", "Together these used 71 vCPU-minutes."]}}